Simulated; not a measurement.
{"formula": "LaRhIrGe2", "space_group": "P4/nmm", "property": "electric field gradients and quadrupole couplings", "method": {"name": "r²SCAN", "program": "dft", "known_error": "These runs use's own PAW data, which differ from the ground state's."}, "notes": ["The gradients are for atoms at rest. Vzz is the tensor's principal value of largest size. A coupling is the size of eQVzz/h, for the isotope's tabulated quadrupole moment Q (Stone, IAEA, INDC(NDS)-0833, 2021). A site's number counts its element's sites in the structure's order.", "Spin–orbit coupling is left out, which can move the gradients at and beside Ir. In our tests it moved some heavy elements' by next to nothing, and Bi's in Bi₂Se₃ by over half."], "caution": "Some of these results are doubtful; see the notes after them.", "values": {"sites": {"La": {"Vzz_1e21_V_per_m2": 5.44, "asymmetry": 0.0, "isotope": "139La", "quadrupole_coupling_size_MHz": 27.1, "highest_NQR_line_MHz": 5.81}, "Rh": {"Vzz_1e21_V_per_m2": 1.97, "asymmetry": 0.0}, "Ir": {"Vzz_1e21_V_per_m2": -3.98, "asymmetry": 0.0, "Vzz_axis": "along c (towards a neighbouring Ge)", "isotope": "191Ir", "quadrupole_coupling_size_MHz": 78.5, "highest_NQR_line_MHz": 39.3}, "Ge1": {"Vzz_1e21_V_per_m2": -6.02, "asymmetry": 0.0, "isotope": "73Ge", "quadrupole_coupling_size_MHz": 28.5, "highest_NQR_line_MHz": 4.76}, "Ge2": {"Vzz_1e21_V_per_m2": -5.32, "asymmetry": 0.0, "isotope": "73Ge", "quadrupole_coupling_size_MHz": 25.2, "highest_NQR_line_MHz": 4.2}}}, "structure": {"origin_choice": 2, "cell": {"a": 4.312, "c": 10.061}, "sites": [["La", "2c", 0.25, 0.25, 0.2562], ["Rh", "2a", 0.75, 0.25, 0], ["Ir", "2c", 0.25, 0.25, 0.6274], ["Ge", "2b", 0.75, 0.25, 0.5], ["Ge", "2c", 0.25, 0.25, 0.8729]], "relaxed_in": "r²SCAN", "starting_structure": "a calculated one from the Open Quantum Materials Database"}, "ground_state": {"method": "r²SCAN", "program": "dft", "energy_above_hull_meV_per_atom": 0, "magnetic_order": "none"}, "notes_on_the_results": {"notes": ["By Löwdin's projections in the DFT code, Ir's d orbitals hold 8.09 electrons, and dxy + dx²−y² − (dxz + dyz)/2 − dz² is −0.07, with z along the axis of Vzz. These counts move charge from anions to cations, so they compare only between sites with like neighbours, and to about 0.03 electron. A positive imbalance makes Vzz more positive, but uneven p orbitals, which aren't counted, often outweigh it.", "The gradient at Ir is less sure than the known error says.", "At La, Rh, Ge1 and Ge2, a coarser mesh of k-points may change the gradient by up to a quarter, or by 0.04 × 10²¹ V/m² where it is small."]}, "run_times": {"this_property": ["r²SCAN single point with electric field gradients (10 atoms, 2,250 k-points): 2.9 min on 4 vCPUs (Intel Xeon).", "r²SCAN single point with electric field gradients on a coarser k-mesh as a check (10 atoms, 968 k-points): 97 s on 4 vCPUs (Intel Xeon).", "r²SCAN single point (10 atoms, 486 k-points): 25 s on 4 vCPUs (AMD EPYC).", "Together these used 20 vCPU-minutes."]}}